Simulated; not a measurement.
{"step": "CH2OH* → CH2* + OH*", "face": "Al₃Ta(110)", "about": "Part of a network of reactions for the thermal atomic layer deposition of Al3Ta on itself. The slab was cut from the crystal at rev-vdW-DF2's lattice (a = 3.846, c = 8.550 Å), and is 8.1 Å thick, with its lowest 57% of atoms held and Al outermost. In rev-vdW-DF2 it had the lowest surface energy of 23 endings of 9 low-index faces that aren't polar, each in its smallest cell, at chemical potentials midway between those of the film's equilibria with its two neighbouring solids. In rev-vdW-DF2's tests of this slab with Cl, CO and an adatom, a finer k-mesh than the energies' moved an energy of adsorption by up to 0.01 eV (0.7%), a wider cell (where the site was the same) by 0.01 eV (0.6%), and more held layers by 0.04 eV (2.3%), where the percentages are of those energies' mean size.", "method": "Plane-wave PAW DFT in our DFT code. rev-vdW-DF2 made the structures and vibrations, from starts that learned potentials proposed, and r²SCAN+rVV10, optB88-vdW and RPBE are single points on those structures. optB88-vdW is close kin to rev-vdW-DF2, so their agreement shows little, and RPBE has no dispersion, so it binds large fragments too weakly. A star marks what is adsorbed. Each fragment is alone in its cell on a clean face, where a film that grows is crowded and rough. Energies are electronic, with no zero-point energy unless they say so. The slab is Al66Ta18, with its lowest 48 atoms held, in a cell of 1.40 nm² by 25 Å, with a dipole correction. Its k-mesh is 2×2 shifted for structures and 3×3 for energies, which are extrapolated from a Gaussian smearing of 0.2 eV. Each energy had a search for lower electronic states. rev-vdW-DF2's also tested for a magnet, and the other methods have spin only where it found one. Wavenumbers are with the slab held still, so by the reduced mass the stretch of a bond to one of its atoms is too low, by up to about half where that atom is much the lighter. Reactants and products are each at their lowest found, and apart, from runs that aren't among those timed here. Atoms count as bonded within 1.22 times the sum of their covalent radii plus 0.1 Å, and hollows of different stacking aren't told apart.", "search": "The learned potential PET-MAD began 18 scans and 40 guesses with the bonds half made, and refined the lowest, which it also tried at 24 other places. Another learned potential climbed from 32 copies of the lowest tops. DFT tried 3 of the lowest paths, and a lower one may exist. Moves between sites and conformers are taken to be faster than the step. One calculator jumped between all these structures, which is the likely cause of any warning on its trajectory's energy.", "known_errors": ["Against 15 barriers of small molecules on Ru, Rh, Ir and NiAl, derived from measurements (three are those of functionals that match molecular beams, one of them RPBE), the mean absolute error was 0.41 eV (46% of the mean size) in rev-vdW-DF2, 0.50 (55%) in r²SCAN+rVV10, 0.35 (39%) in optB88-vdW and 0.16 (18%) in RPBE. On average rev-vdW-DF2 put the 7 from the gas 0.56 eV (77%) too low, the 5 splittings on the surface 0.29 eV (31%) too low and the 3 recombinations 0.28 eV (22%) too high. In rev-vdW-DF2, 29 differences between them of over 0.2 eV (0.87 on average) were 58% off, and 86% had the right sign. So rev-vdW-DF2 missed our pass mark (0.2 eV and 25%, with differences under 50% off and 85% right in sign). RPBE met it. Trends between faces are barely tested. No measured case had a halogen, a precursor or a large ligand, or was on Mo or a silicide.", "A random 162 steps were searched again on PET-MAD alone, about three times as hard and from another seed. In rev-vdW-DF2 its top was over 0.1 eV lower (about 14% of a typical barrier) in 24, and that much higher in 11. Only 10 of the lower ones were converged saddles that lead to the products, and those were at most 0.5 eV lower.", "As a test of the program alone, VASP made r²SCAN+rVV10 single points on the same structures for 1099 steps of smaller fragments without spin. Its barriers differed from our DFT code's by a mean 0.004 eV (0.6% of their mean size), and by at most 0.03."], "outcome": "The top is a saddle that was converged on DFT's forces, with a negative curvature along its mode. DFT relaxations from its two sides gave the structures before and after it. Those could stop at 0.05 eV/Å, so either may be a shelf and no true minimum.", "top_above_the_reactants_eV": {"rev-vdW-DF2": 0.74, "r²SCAN+rVV10": 0.78, "optB88-vdW": 0.66, "RPBE": 0.69, "range": "0.12 eV, 17% of their mean size (0.12 eV without RPBE)"}, "reaction_energy_eV": {"rev-vdW-DF2": -1.38, "r²SCAN+rVV10": -1.4, "optB88-vdW": -1.44, "RPBE": -1.32, "range": "0.12 eV, 9% of their mean size (0.06 eV without RPBE)", "signs": "agree"}, "rates": {"about": "By transition-state theory, at kT/h over the highest in free energy of the top and the two sides, with no tunnelling, diffusion or count of equivalent paths. Where two fragments meet, a constant is per site, and is to be multiplied by both coverages. The adsorbate's atoms vibrate harmonically on a rigid slab, with imaginary modes and those under 50 cm⁻¹ raised to that, which understates the entropy of what is loosely bound.", "°C": [200, 300, 400], "forward": {"rev-vdW-DF2_zero_point_change_to_the_top_eV": -0.13, "rev-vdW-DF2_prefactor_over_the_top_at_300_°C_per_s": "2.6e+13", "log10_rate_constant_per_s": {"rev-vdW-DF2": [6.8, 8.0, 8.9], "r²SCAN+rVV10": [6.3, 7.7, 8.6], "optB88-vdW": [7.6, 8.7, 9.5], "RPBE": [7.3, 8.4, 9.3], "range": [1.3, 1.0, 0.9], "range_without_RPBE": [1.3, 1.0, 0.9]}}, "backward": {"rev-vdW-DF2_zero_point_change_to_the_top_eV": -0.05, "rev-vdW-DF2_prefactor_over_the_top_at_300_°C_per_s": "4.9e+13", "log10_rate_constant_per_s": {"rev-vdW-DF2": [-8.4, -4.5, -1.7], "r²SCAN+rVV10": [-9.2, -5.1, -2.2], "optB88-vdW": [-8.3, -4.4, -1.6], "RPBE": [-7.4, -3.6, -1.0], "range": [1.8, 1.5, 1.2], "range_without_RPBE": [0.9, 0.7, 0.6]}}}, "in_rev-vdW-DF2": {"apart": {"CH2OH*": "C to 1 Al; O to 1 Al", "CH2*": "C to 2 Al", "OH*": "O to 2 Al"}, "along_the_path": {"before": {"eV_against_the_top_on_the_structures_mesh": -0.74, "parting_C1–O4_Å": 1.51, "bonded": "C to 1 Al; O to 1 Al"}, "top": {"eV_against_the_top_on_the_structures_mesh": 0.0, "parting_C1–O4_Å": 2.34, "bonded": "C to 1 Al; O to 1 Al"}, "after": {"eV_against_the_top_on_the_structures_mesh": -1.89, "parting_C1–O4_Å": 3.14, "bonded": "C to 2 Al; O to 2 Al"}}, "at_the_top": {"bonds_to_the_slab_Å": {"C1–Al(s)": [1.94], "O4–Al(s)": [1.79]}, "own_bonds_Å": {"C1–H2": 1.1, "C1–H3": 1.1, "O4–H5": 0.97}, "bader_charge_e": -1.37, "bader_charges_e": {"C1": -0.68, "H2": 0.03, "H3": 0.05, "O4": -1.3, "H5": 0.54}, "work_function_eV": {"clean": 4.01, "with_it": 4.16}, "moment_of_the_cell_μB": 0.39, "largest_move_of_a_slab_atom_Å": 0.24, "wavenumbers_cm-1": "192i 78 94 120 390 497 516 528 570 670 804 1323 2989 3081 3679", "structure_Å": "C1 0.00 0.00 2.03; H2 -0.04 0.93 2.61; H3 -0.04 -0.89 2.67; O4 -2.34 -0.12 2.02; H5 -2.70 0.66 2.47; Al(s) 0.40 -0.07 0.14; Al(s) -2.38 -0.10 0.23"}}, "run_times": ["a search for a fragment's poses with the learned potential PET-MAD (89 atoms): 456 s on 16 vCPUs (Intel Xeon).", "a search for a step's saddles with the learned potential PET-MAD (89 atoms): 1,110 s on 16 vCPUs (Intel Xeon).", "rev-vdW-DF2 search for a saddle and its ends in our DFT code, with the learned potential PET-MAD choosing the steps, 2 runs (89 atoms): 392 to 571 s each on 16 vCPUs (AMD EPYC).", "rev-vdW-DF2 relaxation of a slab in our DFT code (84 atoms): 35 s on 16 vCPUs (AMD EPYC).", "rev-vdW-DF2 single point on a slab in our DFT code, with a search for lower electronic states, 3 runs (84 to 89 atoms): 18 to 405 s each on 16 vCPUs (AMD EPYC).", "r²SCAN+rVV10 single point on a slab in our DFT code, with a search for lower electronic states, 2 runs (84 to 89 atoms): 126 to 651 s each on 16 vCPUs (AMD EPYC).", "optB88-vdW single point on a slab in our DFT code, with a search for lower electronic states, 2 runs (84 to 89 atoms): 29 to 234 s each on 16 vCPUs (AMD EPYC).", "RPBE single point on a slab in our DFT code, with a search for lower electronic states, 2 runs (84 to 89 atoms): 28 to 211 s each on 16 vCPUs (AMD EPYC).", "searches for saddles and their ends with a learned potential, and not DFT (89 atoms): 13 s on one shared H100.", "rev-vdW-DF2 force constants of an adsorbate by finite differences in our DFT code (89 atoms): 453 s on 16 vCPUs (AMD EPYC)."]}